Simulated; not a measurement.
{"film": "amorphous In–Ga oxide (In:Ga = 3:1)", "defect": "one or two trapped holes", "series": "Trapped holes in amorphous In–Ga oxide (In:Ga = 3:1), from site to site", "method": "Plane-wave PAW DFT in our DFT code, at the one k-point (¼, ¼, ¼) and at the film's own fixed lattice. r²SCAN found the structures, with the middle of a smooth cutoff at 330 eV in the searches and then at 540 eV. HSE06, DD-PBE0 and HISS are single points at those structures, at 510 eV. DD-PBE0 has 1/ε∞ = 0.255 of exact exchange, by the film's calculated ε∞, and HISS is a double range-separated hybrid. An even number of electrons was relaxed without spin, and then tested for a lower magnetic state in r²SCAN, but not in the hybrids. \"HSE06, relaxed\" is no single point, but has each structure converged again in HSE06. At each charge DFT relaxed starting structures about the site. Where a first round of those gave a form of the wanted sort, with an even number of electrons, a learned potential proposed more. The lowest form of that sort was taken, which needn't be the lowest in the cell. Where hops were searched, it then settled, step by step, into any lower minimum that it reaches with its charge kept, either over less than 0.2 eV or, if that minimum is no hop away, by a way no higher than its lowest hop. The film wasn't annealed about it. No atom comes or goes, and charge 0 is the perfect film. At +2 two O are bonded, as a peroxide. The first starts lay within about 3.5 Å of the chosen O, and were followed wherever they relaxed to. At +1 one hole is trapped, within 4.2 Å of the chosen O, and may lie on other atoms. A single hole counts as trapped if two atoms have at least 0.45 of its spin in r²SCAN, by Hirshfeld's moments. r²SCAN tends to spread a hole, and to distort the film too little about it. It may find none where a hybrid would, and the hybrids' single points may bind one too weakly. That, or a missed form, would make the correlation energy U too low. So a hole was also relaxed in HSE06 directly, with the metals pushed back from one O near the defect, and the spin set there. It began from r²SCAN's lowest minimum, or from the form with no hole, and r²SCAN's starts may include its result. In \"HSE06, relaxed\", levels and comparisons between sites take the lower of the two forms, unless that hole went over 4.2 Å away. Where it's over 0.1 eV the lower, those comparisons leave out the other methods' values that involve this charge, as a film's means always do. They leave out those values in every method where HSE06's hole didn't stay at the defect, and r²SCAN's lies over 0.2 eV above one that spread or went elsewhere. A formation energy has the Fermi level at the same method's conduction edge and has Kumagai and Oba's correction for a charge's images. A level (q/q′) is the Fermi level at which those charges' lowest forms tie. Unless they say otherwise, levels are counted from the same method's conduction edge in the perfect cell, with its atoms at rest, so a positive one is in the band. The valence edge is that cell's highest filled level, and a level under it means that the holes would rather be in the band. Two charges' forms may lie at different places, and what is calculated from both then includes the energy of that move. The edges are from a 2×2×2 mesh through Γ. Electrons that spread over more than a quarter of the atoms are the band's, and give no value. Atoms' charges and spins, lengths and harmonic wavenumbers are r²SCAN's, the last with all but the defect's own atoms held. A free energy adds the ideal gases, those atoms' modes and an O₂'s spin states, less the chosen O's three modes for each O of the film that those atoms include or replace, and no other change in the film's vibrations or edges. To see whether the glass itself had relaxed, each of r²SCAN's forms was undone and relaxed, which can miss a gain. A form one hop away wasn't, and may include one. It's the end of a hop that was recorded, and others may end lower. In, Ga and Zn count as bonded to O, F or N within 2.65, 2.35 and 2.5 Å, and to Cl within 0.35 more. Two anions are bonded within 2.1 Å, or 2.3 with Cl. A metal's count of O leaves out an added O₂. Its bond to O is broken or made if it passes that length by 0.15 Å on both sides. Coordinates are in Å from the middle of the defect's anions, or from the O that has most of a lone hole, as are a form's distances to the chosen site and to other forms. The film's change leaves out any atom that is added or taken out, with its bonds.", "film's_making": "The film is modelled by 8 cubic, periodic and stoichiometric cells of 180 atoms, with no surface and no hydrogen of their own. A learned potential cooled each from a melt, at 10 K/ps from 1,900 to 700 K, at no pressure. r²SCAN relaxed the cells to zero pressure, though a cube keeps a shear stress of about 1 GPa, and aged them: it put a vacancy (neutral, and +2) or a proton at each O, or a hydride beside each metal atom, relaxed, undid that and relaxed again, and kept any form that was over 0.04 eV lower with no O–O or metal–metal bond. A wider search can still find lower ones. A sputtered or ALD film isn't made so, and its structure may differ.", "known_errors": "At 30 sites of ten such defects in three compositions, r²SCAN's search was repeated with up to twice the starts and other random shakes. Of their 55 forms, 51 kept their energy within 0.05 eV. The other four differed by 0.3 to 0.5 eV (20 to 35% of r²SCAN's mean gap), two each way, so a search can miss a lower form. In cells four times as large, relaxed again in r²SCAN at the lower cutoff and with no new search, 55 formation energies moved by 0.13 eV, and 39 levels by 0.12 (root mean squares; both about 9% of that gap). Those of charged added O, of two holes and of two trapped electrons moved by up to 0.5. One lone hole spread further there. At the same structures, 16 r²SCAN levels differed in VASP by 0.04 eV, and 47 formation energies by 0.08 (root mean squares; 3 and 6% of that gap). From each method's conduction edge, 27 two-electron levels of added O, and of N, F or Cl in an O's place, lay on average 0.60 eV higher in r²SCAN than in the RPA with G₀W₀'s edge, and 0.42 higher in HSE06 (20 and 14% of G₀W₀'s gap). DD-PBE0's and HISS's differed from the RPA's by 2 and 4% of it (root mean squares).", "lab_check": "No energy or level of this defect in an amorphous film was compared with a measurement, so those and their trends with composition are unchecked. We found no sound measured energy of a peroxide of In, Ga or Zn. In crystals, the enthalpies of making Li₂O₂, SrO₂ and BaO₂ from their metals' oxides and O₂ were compared with measured ones, at 298 K and with r²SCAN's harmonic modes. HSE06's were too high by 0.29 eV for each added O (a root mean square; 49% of their size), which misses our bar of 0.2 eV, DD-PBE0's by 49%, HISS's by 41% and r²SCAN's by 27%. HSE06's changes between metals were off by 17% of the measured changes, within our bar of 50%. In crystalline β-Ga₂O₃ a spin resonance is put down to a hole that traps itself on one O, though that is disputed. r²SCAN's search found none there, which is a miss. HSE06's direct relaxation was added after that, and so doesn't count, but traps one, with its level 0.14 eV (3% of the gap) over the valence edge. HSE06's gap of amorphous InGaZnO₄ is 21% under measured ones, and DD-PBE0's and HISS's are 8 to 9% over.", "cell": {"atoms": "In54 Ga18 O108", "side_Å": 13.27, "film's_density_g/cm³": 6.51}, "site": "cell 1, site 104, an O that was chosen for having the largest share of its cell's highest filled level in r²SCAN", "that_O_in_the_perfect_film": {"its_metals_(and_how_many_O_each_has)": "Ga at 1.81 Å (5 O), In at 2.08 Å (5 O), In at 2.09 Å (6 O)", "Bader_charge_e": -1.3, "electron's_potential_energy_over_the_mean_at_O_eV": 0.75, "atoms_within_3.5_Å_of_it_xyz": "O 0.00 0.00 0.00; Ga 0.82 0.51 1.53; In 0.14 -1.85 -0.95; In -1.33 1.20 -1.08; O 2.10 1.51 0.34; O -1.44 -0.89 -2.04; O -0.52 -0.65 2.70; O 2.30 -1.66 -0.71; O -2.91 0.36 0.11; O -0.86 -2.77 0.64; O -0.91 3.06 -0.07; O 0.14 1.88 2.59; O 0.18 2.14 -2.39; O 2.16 -0.43 2.43; In 3.22 0.27 -0.97"}, "cell's_gap_eV": {"r²SCAN": 1.26, "HSE06": 2.26, "DD-PBE0": 3.0, "HISS": 3.22, "HSE06, relaxed": 2.33}, "calculated_static_permittivity_in_the_correction": 15.0, "charges": [{"charge": "+2", "starting_structures": "46", "it_is": "a peroxide ion", "bonds": ["O–O at 1.500 Å"], "its_anions": [{"atom": "O", "its_metals_(and_how_many_O_each_has)": "In at 2.20 Å (5 O), In at 2.58 Å (5 O), In at 2.60 Å (6 O)", "Bader_charge_e": -0.71}, {"atom": "O", "its_metals_(and_how_many_O_each_has)": "Ga at 1.85 Å (4 O), In at 2.27 Å (6 O)", "Bader_charge_e": -0.73}], "from_the_chosen_site_Å": 1.29, "film's_change": {"furthest_move": "O by 0.77 Å", "move_over_0.5_Å": "4 O", "bonds_broken": "4 In–O", "bonds_made": "1 In–O"}, "atoms_within_3.5_Å_xyz": "O 0.62 0.42 -0.07; O -0.62 -0.42 0.07; Ga -0.37 -0.39 1.90; In 2.19 -0.84 -0.94; In -2.36 0.52 -1.04; O -0.87 1.43 -2.36; In -0.13 2.80 -0.80; O 1.11 -2.63 -0.72; O -0.81 1.19 2.63; O 1.14 -1.19 2.54; O -2.05 2.36 -0.05; In 2.34 1.79 1.28; In -0.99 -2.96 -1.03; O -2.30 -1.56 -1.85; O 3.38 0.56 0.11; O 1.01 3.22 0.92", "its_own_atoms'_wavenumbers_cm⁻¹": [851, 572, 389, 323, 253, 196], "formation_energy_eV": {"r²SCAN": 2.4, "HSE06": 2.58, "DD-PBE0": 3.23, "HISS": 3.41, "HSE06, relaxed": 2.66}, "of_which_the_images'_correction_in_r²SCAN_eV": 0.36}, {"charge": "+1", "starting_structures": "11, of which 1 trapped their charge on other atoms", "atoms_with_at_least_0.1_of_the_hole's_spin": [{"atom": "O", "its_metals_(and_how_many_O_each_has)": "Ga at 1.86 Å (5 O), In at 2.19 Å (6 O), In at 2.22 Å (5 O)", "Bader_charge_e": -0.95, "spin": 0.56}, {"atom": "O", "its_metals_(and_how_many_O_each_has)": "Ga at 2.04 Å (5 O), In at 2.16 Å (5 O), In at 2.21 Å (6 O), In at 2.44 Å (6 O)", "Bader_charge_e": -1.16, "spin": 0.25, "from_the_first_Å": 2.32}], "from_the_chosen_site_Å": 0.14, "film's_change": {"furthest_move": "O by 0.15 Å"}, "atoms_within_3.5_Å_xyz": "O 0.00 0.00 0.00; Ga 0.70 0.42 1.67; In -1.47 1.19 -1.11; In 0.05 -1.99 -1.00; O 1.89 1.32 0.29; O -1.49 -0.92 -1.99; O -0.61 -0.71 2.69; O 2.17 -1.77 -0.74; O -2.90 0.25 0.18; O -0.92 -2.79 0.65; O -1.03 2.98 -0.05; O 0.05 2.08 -2.39; O 0.02 1.82 2.64; O 2.06 -0.54 2.46; In 3.15 0.13 -1.00", "formation_energy_eV": {"r²SCAN": 1.27, "HSE06": 1.64, "DD-PBE0": 1.97, "HISS": 2.17, "HSE06, relaxed": 1.67}, "of_which_the_images'_correction_in_r²SCAN_eV": 0.1, "the_hole_as_it_relaxed_in_HSE06_directly,_with_that_method's_lengths_and_spins": {"atoms_with_at_least_0.1_of_the_hole's_spin": [{"atom": "O", "its_metals_(and_how_many_O_each_has)": "Ga at 1.87 Å (5 O), In at 2.22 Å (6 O), In at 2.26 Å (5 O)", "spin": 0.7}, {"atom": "O", "its_metals_(and_how_many_O_each_has)": "Ga at 2.01 Å (5 O), In at 2.14 Å (5 O), In at 2.21 Å (6 O), In at 2.49 Å (6 O)", "spin": 0.19, "from_the_first_Å": 2.32}], "from_the_chosen_site_Å": 0.11, "from_the_other_charges'_forms_Å": {"+2": 1.2}, "film's_change": {"furthest_move": "O by 0.19 Å"}, "formation_energy_eV": {"HSE06, relaxed": 1.67}}}], "between_the_charges'_forms_in_r²SCAN_Å": {"+2 and +1": 1.2}, "levels_from_the_conduction_edge_eV": {"(+2/0)": {"r²SCAN": -1.2, "HSE06": -1.29, "DD-PBE0": -1.61, "HISS": -1.7, "HSE06, relaxed": -1.33}, "(+2/+1)": {"r²SCAN": -1.13, "HSE06": -0.94, "DD-PBE0": -1.25, "HISS": -1.24, "HSE06, relaxed": -0.99}, "(+1/0)": {"r²SCAN": -1.27, "HSE06": -1.64, "DD-PBE0": -1.97, "HISS": -2.17, "HSE06, relaxed": -1.67}}, "those_levels_over_the_valence_edge_eV": {"(+2/0)": {"r²SCAN": 0.06, "HSE06": 0.97, "DD-PBE0": 1.39, "HISS": 1.52, "HSE06, relaxed": 1.0}, "(+2/+1)": {"r²SCAN": 0.13, "HSE06": 1.32, "DD-PBE0": 1.75, "HISS": 1.99, "HSE06, relaxed": 1.34}, "(+1/0)": {"r²SCAN": -0.01, "HSE06": 0.62, "DD-PBE0": 1.03, "HISS": 1.05, "HSE06, relaxed": 0.67}}, "correlation_energy_U,_the_second_electron's_level_less_the_first's_eV": {"r²SCAN": -0.14, "HSE06": -0.7, "DD-PBE0": -0.72, "HISS": -0.93, "HSE06, relaxed": -0.67}, "notes": ["In r²SCAN the level (+1/0) is under the valence edge, so that charge's holes would rather be in the band."], "note_on_the_runs": "A run of rough relaxations has up to four, with the time of all and the steps of the longest.", "run_times": ["rough r²SCAN relaxations of a search, in our DFT code, 31 runs (180 atoms): 160 to 1,830 s each on 4 vCPUs (AMD EPYC, Intel Xeon).", "relaxations with a learned potential, and not DFT (180 atoms): 6 s on one shared H100.", "r²SCAN relaxation and single point, in our DFT code, 2 runs (180 atoms): 249 to 339 s each on 8 vCPUs (AMD EPYC).", "single points in HSE06, DD-PBE0, HISS, with the search for lower states, in our DFT code, 2 runs (180 atoms): 73 to 109 s each on one H100.", "HSE06 relaxation and single point, in our DFT code, 3 runs (180 atoms): 36 to 58 s each on one H100.", "r²SCAN force constants by finite differences, in our DFT code, 2 runs (180 atoms): 376 to 640 s each on 8 vCPUs (AMD EPYC, Intel Xeon).", "r²SCAN relaxation and single point, in our DFT code (180 atoms): 19 s on one H200.", "rough r²SCAN relaxations of a search, in our DFT code (180 atoms): 10 s on one H200.", "single points in HSE06, DD-PBE0, HISS, with the search for lower states, in our DFT code (180 atoms): 48 s on one H200.", "HSE06 relaxation and single point, in our DFT code (180 atoms): 31 s on one H200.", "single points in r²SCAN, HSE06, DD-PBE0, HISS, with the search for lower states, in our DFT code (180 atoms): 139 s on one H200.", "single points in HSE06, with the search for lower states, in our DFT code (180 atoms): 42 s on one H200."]}